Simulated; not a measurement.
{"formula": "Mg3Hf2In3", "space_group": "Pmmm", "property": "orbital make-up of the electronic states", "method": {"name": "r²SCAN, with Löwdin's projections of the states", "program": "our DFT code", "known_error": "In our tests on 61 crystals, our DFT code and VASP agreed within 0.05 eV on a centre and 1 point on a share nine times in ten, but another choice of orbitals often changes a share by 10 to 60% of itself, and typically moves a centre by 0.1 eV, or by 0.3 for an early metal's d and 0.7 for a metal's p."}, "notes": ["Our DFT code projects the states on free atoms' orbitals, made orthogonal by Löwdin's method, and our own script averages over energy, so counts and shares are approximate.", "A shell's centre is the mean energy of the middle 80% of its filled states, over all its element's atoms, and its marks are the means around their 10% and 90% points. Its count includes its share of the bonds, so a formally empty shell has one too.", "Energies are from the Fermi level, and states are counted down to −17 eV. A shell may have gaps between its marks, so its centre is a mean and needn't be a level. Weight in a distant band can pull a mark far out, and the centre too.", "Densities of states are of both spins, and are converged to about 5%, except beside narrow peaks and in dips. Those at the Fermi level are averaged over about 0.1 eV, so beside a steep edge they take in its tail.", "The rest of the states lies in shells that aren't named, such as most elements' outer s, or in no orbital, as between the atoms. Most metals' empty p shells aren't projected on, so their neighbours' counts and shares take in part of that weight.", "These states are calculated without spin–orbit coupling, which would split Hf 5d and In 5p."], "values": {"filled_shells": {"Hf 5d": {"electrons_per_atom": 3.5, "centre_eV": -1.77, "lower_mark_eV": -4.8, "upper_mark_eV": -0.4}, "In 5s": {"electrons_per_atom": 1.2, "centre_eV": -6.2, "lower_mark_eV": -8.6, "upper_mark_eV": -3.0}, "In 5p": {"electrons_per_atom": 2.7, "centre_eV": -3.04, "lower_mark_eV": -6.6, "upper_mark_eV": -1.0}}, "states_at_the_fermi_level_per_eV_per_atom": 0.35, "mean_states_per_eV_per_atom_in_ranges_from_the_fermi_level": {"−1.5 to 0 eV": 0.5, "−0.3 to 0 eV": 0.36, "0 to 0.3 eV": 0.32, "0 to 1.5 eV": 0.49}, "shares_at_the_fermi_level_percent": {"Hf 5d": 67, "In 5p": 17, "In 5s": 1, "the rest": 14}, "states_at_the_fermi_level_per_eV_per_atom_of_its_element": {"Hf 5d": 0.95, "In 5s": 0.014, "In 5p": 0.16}}, "structure": {"cell": {"a": 4.392, "b": 4.45, "c": 8.616}, "sites": [["Mg", "1a", 0, 0, 0], ["Mg", "2s", 0.5, 0, 0.246], ["Hf", "2r", 0, 0.5, 0.2542], ["In", "1c", 0, 0, 0.5], ["In", "1f", 0.5, 0.5, 0], ["In", "1h", 0.5, 0.5, 0.5]], "relaxed_in": "r²SCAN", "starting_structure": "a calculated one from the Alexandria database"}, "ground_state": {"method": "r²SCAN", "program": "our DFT code", "energy_above_hull_meV_per_atom": 5, "magnetic_order": "none"}, "notes_on_the_results": {"notes": ["Within 1.5 eV of the Fermi level the density of states, per eV and atom and averaged over about 0.1 eV, is highest (0.76) at the upper end of that range. Within 1.5 eV of the Fermi level it is lowest (0.31) at +0.20 eV."]}, "run_times": {"this_property": ["Our DFT code, r²SCAN single point with density of states (8 atoms, 256 k-points, 1,800-point k-mesh for the density of states): 25 s on 16 vCPUs (AMD EPYC)."]}}